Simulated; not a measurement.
{"formula": "BaIrSnGe2", "space_group": "I4mm", "property": "relaxed structure and formation energy", "method": {"name": "r²SCAN", "program": "dft", "known_error": "On alloys and other crystals with few anions or none in our tests, it missed measured formation enthalpies by 0.05 eV per atom and volumes by 1.5% on average. Its competing phases and elements may have used any of our builds. Put on one zero, their energies agreed within 0.13 meV per atom in nine of ten, but about one magnetic run in fifty ended in another state."}, "notes": ["A learned potential took the relaxation's first steps, and DFT finished it. No distortion of lower symmetry was looked for, except any that an order of spins or orbitals brings, so the crystal may be unstable against one.", "The values with spin–orbit coupling rest on a further run, with no atom moved. All the others leave it out.", "The hull is built from a list of measured and predicted phases of these elements, in the same method. Most of those were relaxed by a learned potential and then loosely by DFT, which in a few left the potential's cell as it was.", "In our tests the cohesive energies of 22 transition metals missed by 0.4 eV per atom on average, and a compound carries its elements' errors in proportion.", "The states at the Fermi level are averaged over about 0.1 eV.", "The formation energy is relative to bcc Ba, fcc Ir, grey Sn and diamond Ge.", "Our list of phases has no other structure of this formula, so none was compared.", "r²SCAN puts grey tin, the reference for Sn, about 0.1 eV per atom too far below white tin, the metal (against the real difference in Mehl et al., arXiv:2010.07168). So a metal's formation energy can be about 0.1 eV too high for each Sn atom, as our fit to measured intermetallics also finds, with a wide scatter. That changes its energy above the hull only where elemental Sn is a competing phase."], "structure": {"cell": {"a": 4.677, "c": 10.524}, "sites": [["Ba", "2a", 0, 0, 0], ["Ir", "2a", 0, 0, 0.3439], ["Sn", "2a", 0, 0, 0.5943], ["Ge", "4b", 0, 0.5, 0.2561]], "relaxed_in": "r²SCAN", "before_relaxation": {"source": "a calculated one from the Open Quantum Materials Database", "space_group": "I4mm", "cell": {"a": 4.706, "c": 10.634}, "sites": [["Ba", "2a", 0, 0, 0], ["Ir", "2a", 0, 0, 0.3443], ["Sn", "2a", 0, 0, 0.5938], ["Ge", "4b", 0, 0.5, 0.2557]]}}, "values": {"formation_energy_eV_per_atom": -0.546, "energy_above_hull_meV_per_atom": 25, "cohesive_energy_eV_per_atom": 4.58, "band_gap_eV": 0.0, "states_at_fermi_level_per_eV_per_atom": 0.33, "unenhanced_sommerfeld_coefficient_mJ_per_K2_per_mol_of_atoms": 0.77, "density_g_per_cm3": 8.56, "volume_Å3_per_atom": 23.02, "magnetic_order": "none", "formation_energy_with_spin_orbit_eV_per_atom": -0.541, "band_gap_with_spin_orbit_eV": 0.0, "states_at_fermi_level_with_spin_orbit_per_eV_per_atom": 0.34, "dimensions_of_bonding": 3, "is_polar": true, "nearest_neighbours_Å": {"Ir–Ge": 2.51, "Ir–Sn": 2.64, "Ba–Sn": 3.45}, "neighbours": {"Ba": "4 Sn at 3.45 Å, 8 Ge (4 at 3.47 and 4 at 3.57 Å) and 5 Ir (1 at 3.62 and 4 at 3.69 Å)", "Ir": "4 Ge at 2.51 Å, 1 Sn at 2.64 Å and 5 Ba (1 at 3.62 and 4 at 3.69 Å)", "Sn": "1 Ir at 2.64 Å, 4 Ge at 2.89 Å and 4 Ba at 3.45 Å", "Ge": "2 Ir at 2.51 Å (137° apart), 2 Sn at 2.89 Å, 4 Ge at 3.31 Å and 4 Ba (2 at 3.47 and 2 at 3.57 Å)"}, "lowest_mixture_of_other_formulas": [{"formula": "BaIrGe3", "space_group": "I4mm", "share_of_atoms": 0.5, "formation_energy_eV_per_atom": -0.562, "structure_is_from": "the Materials Project"}, {"formula": "BaIrSn2Ge", "space_group": "I4mm", "share_of_atoms": 0.5, "formation_energy_eV_per_atom": -0.58, "structure_is_from": "OQMD"}], "energy_above_that_mixture_meV_per_atom": 25}, "notes_on_the_results": {"notes": ["No lower state came from starting with parallel or opposed spins."]}, "run_times": {"relaxation_and_ground_state": ["The learned potential PET-MAD, first guess at the structure, which DFT may not use (5 atoms): 16 s on 4 vCPUs (AMD EPYC).", "r²SCAN single point, 7 runs: from 8 s (5 atoms, 75 k-points, spin-polarised) to 20 s (10 atoms, 144 k-points, spin-polarised, light settings) on 4 vCPUs (AMD EPYC), summing to 86 s.", "r²SCAN single point (10 atoms, 144 k-points, spin-polarised, light settings): 10 s on 16 vCPUs (AMD EPYC).", "r²SCAN relaxation (5 atoms, 400 k-points, 5 steps): 16 s on 4 vCPUs (AMD EPYC).", "r²SCAN single point with band energies (5 atoms, 400 k-points, bands at 199 k-points): 27 s on 4 vCPUs (AMD EPYC).", "r²SCAN single point with density of states (5 atoms, 147 k-points, 1,176-point k-mesh for the density of states): 27 s on 4 vCPUs (AMD EPYC).", "r²SCAN+SOC single point with density of states (5 atoms, 147 k-points, 1,176-point k-mesh for the density of states): 16 s on 16 vCPUs (AMD EPYC).", "Together these used 18 vCPU-minutes."]}}